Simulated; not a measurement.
{"series": "A free film of HfO2 with faces that come from the fluorite cube's {110}, 8 layers of cations thick, at +1.5% biaxial strain, bare", "what_changes": "the phase and its face", "about": "These values are gathered from the members' own records, and the series may have further members that aren't given here. A pair of members is compared in the methods that have both. The methods disagree on it if two put it in opposite orders, each by more than any stated margin, and it's otherwise too close to tell if one is within that margin. Signs are counted likewise. A percentage is null where the mean size is within the margin. Agreement between methods doesn't show that they're right.", "quantities": [{"quantity": "the mean surface energy of its two faces, in J/m²", "methods_and_checks": ["Single points, in VASP unless another code is named, on r²SCAN+rVV10 structures that the learned potential PET-MAD searched, at 0 K with static nuclei. One-shot HSE06 is HSE06's energy and levels on r²SCAN+rVV10's orbitals, without self-consistency. r²SCAN+rVV10's bare surface energies, as means over Wulff shapes, against 17 measured on oxides, nearly all by calorimetry on powders: 28% off on average (our mark is 25%), and 7 are too large in size; the changes between them are 79% off (mark 50%), and 37 of 49 go the right way. This missed our marks. The measurements disagree too: monoclinic ZrO2 has 3.45 J/m² by its heat of solution (Radha et al., 2009), and 1.93 by that of adsorbing water (Drazin and Castro, 2015). r²SCAN+rVV10's shifts of the outer atoms, against 18 from diffraction on TiO2, Al2O3, MgO and ZnO: 64% off on average (our mark is 40%), and 12 are too large in size; 16 of 18 have the right sign. This missed our marks. A search with twice the effort, from another seed, found a lower form, by over 0.02 J/m², in 0 of 40 bare films that keep their phase. The largest gain was 0.00 J/m², or 0% of their mean surface energy. The records give the forms so found, but a film with no such start may have missed as much."], "members": [{"member": "monoclinic (P2₁/c), (-101)", "r²SCAN+rVV10": 1.757, "r²SCAN": 1.555, "PBEsol": 1.415, "LDA": 1.573, "one-shot HSE06": 1.425, "HSE06": 1.42}, {"member": "monoclinic (P2₁/c), (011)", "r²SCAN+rVV10": 1.915, "r²SCAN": 1.687, "PBEsol": 1.573, "LDA": 1.758, "one-shot HSE06": 1.545, "HSE06": 1.54}, {"member": "monoclinic (P2₁/c), (110)", "r²SCAN+rVV10": 1.839, "r²SCAN": 1.611, "PBEsol": 1.481, "LDA": 1.668, "one-shot HSE06": 1.471, "HSE06": 1.465}, {"member": "polar orthorhombic (Pca2₁), (011)", "note": "A film that we count as having left this phase is 0.28 J/m² lower in r²SCAN+rVV10. Its faces have over 11 μC/cm² of uncancelled charge. Any faces with which it leaves its phase are passed over, so its faces needn't be those that it has at other thicknesses."}, {"member": "polar orthorhombic (Pca2₁), (101)", "note": "A film that we count as having left this phase is 0.25 J/m² lower in r²SCAN+rVV10. Its faces have over 11 μC/cm² of uncancelled charge. Any faces with which it leaves its phase are passed over, so its faces needn't be those that it has at other thicknesses. It may be partway to the tetragonal (P4₂/nmc) phase, whose crystal, turned and evenly strained, fits its middle better than its own does: the atoms are a root-mean-square 0.31 Å off, against 0.34."}, {"member": "polar orthorhombic (Pca2₁), (110)", "r²SCAN+rVV10": 1.984, "r²SCAN": 1.74, "PBEsol": 1.606, "LDA": 1.794, "one-shot HSE06": 1.594, "HSE06": 1.587}, {"member": "tetragonal (P4₂/nmc), (100)", "note": "It has left its phase, as it was cut."}, {"member": "tetragonal (P4₂/nmc), (112)", "note": "A film that we count as having left this phase is 0.35 J/m² lower in r²SCAN+rVV10. Any faces with which it leaves its phase are passed over, so its faces needn't be those that it has at other thicknesses.", "r²SCAN+rVV10": 2.063, "r²SCAN": 1.808, "PBEsol": 1.679, "LDA": 1.876, "one-shot HSE06": 1.643, "HSE06": 1.638}], "agreement": {"margin": 0.02, "all methods": {"on_each_member's_sign": {"agree": 5, "disagree": 0}, "on_each_pair's_order": {"agree": 10, "disagree": 0}}, "r²SCAN against r²SCAN+rVV10": {"on_each_member's_sign": {"agree": 5, "disagree": 0}, "on_each_pair's_order": {"agree": 10, "disagree": 0}, "mean_difference": -0.231, "mean_absolute_difference_as_percent_of_the_mean_size": 12.1, "mean_absolute_difference_in_changes_between_members_as_percent_of_their_mean_size": 16.1}, "PBEsol against r²SCAN+rVV10": {"on_each_member's_sign": {"agree": 5, "disagree": 0}, "on_each_pair's_order": {"agree": 10, "disagree": 0}, "mean_difference": -0.361, "mean_absolute_difference_as_percent_of_the_mean_size": 18.9, "mean_absolute_difference_in_changes_between_members_as_percent_of_their_mean_size": 15.9}, "LDA against r²SCAN+rVV10": {"on_each_member's_sign": {"agree": 5, "disagree": 0}, "on_each_pair's_order": {"agree": 10, "disagree": 0}, "mean_difference": -0.178, "mean_absolute_difference_as_percent_of_the_mean_size": 9.3, "mean_absolute_difference_in_changes_between_members_as_percent_of_their_mean_size": 10.8}, "one-shot HSE06 against r²SCAN+rVV10": {"on_each_member's_sign": {"agree": 5, "disagree": 0}, "on_each_pair's_order": {"agree": 10, "disagree": 0}, "mean_difference": -0.376, "mean_absolute_difference_as_percent_of_the_mean_size": 19.7, "mean_absolute_difference_in_changes_between_members_as_percent_of_their_mean_size": 26.2}, "HSE06 against r²SCAN+rVV10": {"on_each_member's_sign": {"agree": 5, "disagree": 0}, "on_each_pair's_order": {"agree": 10, "disagree": 0}, "mean_difference": -0.382, "mean_absolute_difference_as_percent_of_the_mean_size": 20.0, "mean_absolute_difference_in_changes_between_members_as_percent_of_their_mean_size": 26.3}}}, {"quantity": "the film's energy over the compound's usual crystal, in meV per cation", "methods_and_checks": ["Single points, in VASP unless another code is named, on r²SCAN+rVV10 structures that the learned potential PET-MAD searched, at 0 K with static nuclei. One-shot HSE06 is HSE06's energy and levels on r²SCAN+rVV10's orbitals, without self-consistency. r²SCAN+rVV10's bare surface energies, as means over Wulff shapes, against 17 measured on oxides, nearly all by calorimetry on powders: 28% off on average (our mark is 25%), and 7 are too large in size; the changes between them are 79% off (mark 50%), and 37 of 49 go the right way. This missed our marks. The measurements disagree too: monoclinic ZrO2 has 3.45 J/m² by its heat of solution (Radha et al., 2009), and 1.93 by that of adsorbing water (Drazin and Castro, 2015). r²SCAN+rVV10's shifts of the outer atoms, against 18 from diffraction on TiO2, Al2O3, MgO and ZnO: 64% off on average (our mark is 40%), and 12 are too large in size; 16 of 18 have the right sign. This missed our marks. A search with twice the effort, from another seed, found a lower form, by over 0.02 J/m², in 0 of 40 bare films that keep their phase. The largest gain was 0.00 J/m², or 0% of their mean surface energy. The records give the forms so found, but a film with no such start may have missed as much."], "members": [{"member": "monoclinic (P2₁/c), (-101)", "r²SCAN+rVV10": 508.8, "r²SCAN": 449.1, "PBEsol": 414.7, "LDA": 477.0, "one-shot HSE06": 418.3, "HSE06": 417.4}, {"member": "monoclinic (P2₁/c), (011)", "r²SCAN+rVV10": 589.7, "r²SCAN": 514.3, "PBEsol": 484.6, "LDA": 557.3, "one-shot HSE06": 472.4, "HSE06": 470.8}, {"member": "monoclinic (P2₁/c), (110)", "r²SCAN+rVV10": 577.4, "r²SCAN": 500.2, "PBEsol": 466.1, "LDA": 541.9, "one-shot HSE06": 459.3, "HSE06": 457.5}, {"member": "polar orthorhombic (Pca2₁), (011)", "note": "A film that we count as having left this phase is 0.28 J/m² lower in r²SCAN+rVV10. Its faces have over 11 μC/cm² of uncancelled charge. Any faces with which it leaves its phase are passed over, so its faces needn't be those that it has at other thicknesses.", "r²SCAN+rVV10": 685.8, "r²SCAN": 617.8, "PBEsol": 582.9, "LDA": 655.8, "one-shot HSE06": 584.2, "HSE06": 582.6}, {"member": "polar orthorhombic (Pca2₁), (101)", "note": "A film that we count as having left this phase is 0.25 J/m² lower in r²SCAN+rVV10. Its faces have over 11 μC/cm² of uncancelled charge. Any faces with which it leaves its phase are passed over, so its faces needn't be those that it has at other thicknesses. It may be partway to the tetragonal (P4₂/nmc) phase, whose crystal, turned and evenly strained, fits its middle better than its own does: the atoms are a root-mean-square 0.31 Å off, against 0.34.", "r²SCAN+rVV10": 723.5, "r²SCAN": 659.0, "PBEsol": 621.1, "LDA": 686.5, "one-shot HSE06": 622.0, "HSE06": 620.4}, {"member": "polar orthorhombic (Pca2₁), (110)", "r²SCAN+rVV10": 647.8, "r²SCAN": 585.8, "PBEsol": 550.4, "LDA": 616.0, "one-shot HSE06": 556.5, "HSE06": 555.1}, {"member": "tetragonal (P4₂/nmc), (100)", "note": "It has left its phase, as it was cut.", "r²SCAN+rVV10": 626.0, "r²SCAN": 553.0, "PBEsol": 511.6, "LDA": 585.1, "one-shot HSE06": 513.1, "HSE06": 510.1}, {"member": "tetragonal (P4₂/nmc), (112)", "note": "A film that we count as having left this phase is 0.35 J/m² lower in r²SCAN+rVV10. Any faces with which it leaves its phase are passed over, so its faces needn't be those that it has at other thicknesses.", "r²SCAN+rVV10": 744.5, "r²SCAN": 684.9, "PBEsol": 638.2, "LDA": 690.6, "one-shot HSE06": 647.4, "HSE06": 645.5}], "agreement": {"margin": 3.0, "all methods": {"on_each_member's_sign": {"agree": 8, "disagree": 0}, "on_each_pair's_order": {"agree": 28, "disagree": 0}}, "r²SCAN against r²SCAN+rVV10": {"on_each_member's_sign": {"agree": 8, "disagree": 0}, "on_each_pair's_order": {"agree": 28, "disagree": 0}, "mean_difference": -67.4, "mean_absolute_difference_as_percent_of_the_mean_size": 10.6, "mean_absolute_difference_in_changes_between_members_as_percent_of_their_mean_size": 8.9}, "PBEsol against r²SCAN+rVV10": {"on_each_member's_sign": {"agree": 8, "disagree": 0}, "on_each_pair's_order": {"agree": 28, "disagree": 0}, "mean_difference": -104.0, "mean_absolute_difference_as_percent_of_the_mean_size": 16.3, "mean_absolute_difference_in_changes_between_members_as_percent_of_their_mean_size": 8.4}, "LDA against r²SCAN+rVV10": {"on_each_member's_sign": {"agree": 8, "disagree": 0}, "on_each_pair's_order": {"agree": 28, "disagree": 0}, "mean_difference": -36.7, "mean_absolute_difference_as_percent_of_the_mean_size": 5.7, "mean_absolute_difference_in_changes_between_members_as_percent_of_their_mean_size": 8.6}, "one-shot HSE06 against r²SCAN+rVV10": {"on_each_member's_sign": {"agree": 8, "disagree": 0}, "on_each_pair's_order": {"agree": 28, "disagree": 0}, "mean_difference": -104.0, "mean_absolute_difference_as_percent_of_the_mean_size": 16.3, "mean_absolute_difference_in_changes_between_members_as_percent_of_their_mean_size": 13.8}, "HSE06 against r²SCAN+rVV10": {"on_each_member's_sign": {"agree": 8, "disagree": 0}, "on_each_pair's_order": {"agree": 28, "disagree": 0}, "mean_difference": -106.0, "mean_absolute_difference_as_percent_of_the_mean_size": 16.5, "mean_absolute_difference_in_changes_between_members_as_percent_of_their_mean_size": 14.2}}}, {"quantity": "the film's gap, in eV", "methods_and_checks": ["Single points, in VASP unless another code is named, on r²SCAN+rVV10 structures that the learned potential PET-MAD searched, at 0 K with static nuclei. One-shot HSE06 is HSE06's energy and levels on r²SCAN+rVV10's orbitals, without self-consistency. The crystals' ionisation energies in HSE06, one-shot or self-consistent, against 9 from photoemission on oxides and GaN: 7% off on average (our mark is 10%), and 3 are too large in size; the changes between them are 71% off (mark 50%), and 24 of 27 go the right way. This missed our marks. A search with twice the effort, from another seed, found a lower form, by over 0.02 J/m², in 0 of 40 bare films that keep their phase. The largest gain was 0.00 J/m², or 0% of their mean surface energy. The records give the forms so found, but a film with no such start may have missed as much. One-shot gaps are wider than self-consistent ones by 10% in TiO2, 32% in CeO2, and within 5% of them in our other compounds that had both."], "members": [{"member": "monoclinic (P2₁/c), (-101)", "r²SCAN+rVV10": 4.76, "one-shot HSE06": 5.98, "HSE06": 5.82}, {"member": "monoclinic (P2₁/c), (011)", "r²SCAN+rVV10": 4.41, "one-shot HSE06": 5.41, "HSE06": 5.27}, {"member": "monoclinic (P2₁/c), (110)", "r²SCAN+rVV10": 4.31, "one-shot HSE06": 5.32, "HSE06": 5.19}, {"member": "polar orthorhombic (Pca2₁), (011)", "note": "A film that we count as having left this phase is 0.28 J/m² lower in r²SCAN+rVV10. Its faces have over 11 μC/cm² of uncancelled charge. Any faces with which it leaves its phase are passed over, so its faces needn't be those that it has at other thicknesses.", "r²SCAN+rVV10": 2.88, "one-shot HSE06": 3.91, "HSE06": 3.68}, {"member": "polar orthorhombic (Pca2₁), (101)", "note": "A film that we count as having left this phase is 0.25 J/m² lower in r²SCAN+rVV10. Its faces have over 11 μC/cm² of uncancelled charge. Any faces with which it leaves its phase are passed over, so its faces needn't be those that it has at other thicknesses. It may be partway to the tetragonal (P4₂/nmc) phase, whose crystal, turned and evenly strained, fits its middle better than its own does: the atoms are a root-mean-square 0.31 Å off, against 0.34.", "r²SCAN+rVV10": 3.29, "one-shot HSE06": 4.32, "HSE06": 4.12}, {"member": "polar orthorhombic (Pca2₁), (110)", "r²SCAN+rVV10": 4.35, "one-shot HSE06": 5.34, "HSE06": 5.21}, {"member": "tetragonal (P4₂/nmc), (100)", "note": "It has left its phase, as it was cut.", "r²SCAN+rVV10": 4.37, "one-shot HSE06": 5.49, "HSE06": 5.34}, {"member": "tetragonal (P4₂/nmc), (112)", "note": "A film that we count as having left this phase is 0.35 J/m² lower in r²SCAN+rVV10. Any faces with which it leaves its phase are passed over, so its faces needn't be those that it has at other thicknesses.", "r²SCAN+rVV10": 3.93, "one-shot HSE06": 4.96, "HSE06": 4.8}], "agreement": {"margin": 0.05, "all methods": {"on_each_member's_sign": {"agree": 8, "disagree": 0}, "on_each_pair's_order": {"agree": 25, "disagree": 0, "too_close_to_tell": 3}}, "one-shot HSE06 against r²SCAN+rVV10": {"on_each_member's_sign": {"agree": 8, "disagree": 0}, "on_each_pair's_order": {"agree": 25, "disagree": 0, "too_close_to_tell": 3}, "mean_difference": 1.05, "mean_absolute_difference_as_percent_of_the_mean_size": 26.1, "mean_absolute_difference_in_changes_between_members_as_percent_of_their_mean_size": 11.3}, "HSE06 against r²SCAN+rVV10": {"on_each_member's_sign": {"agree": 8, "disagree": 0}, "on_each_pair's_order": {"agree": 25, "disagree": 0, "too_close_to_tell": 3}, "mean_difference": 0.891, "mean_absolute_difference_as_percent_of_the_mean_size": 22.1, "mean_absolute_difference_in_changes_between_members_as_percent_of_their_mean_size": 12.9}}}, {"quantity": "the crystal's ionisation energy through the film's faces, as their mean, in eV", "methods_and_checks": ["Single points, in VASP unless another code is named, on r²SCAN+rVV10 structures that the learned potential PET-MAD searched, at 0 K with static nuclei. One-shot HSE06 is HSE06's energy and levels on r²SCAN+rVV10's orbitals, without self-consistency. The crystals' ionisation energies in HSE06, one-shot or self-consistent, against 9 from photoemission on oxides and GaN: 7% off on average (our mark is 10%), and 3 are too large in size; the changes between them are 71% off (mark 50%), and 24 of 27 go the right way. This missed our marks. A search with twice the effort, from another seed, found a lower form, by over 0.02 J/m², in 0 of 40 bare films that keep their phase. The largest gain was 0.00 J/m², or 0% of their mean surface energy. The records give the forms so found, but a film with no such start may have missed as much. One-shot gaps are wider than self-consistent ones by 10% in TiO2, 32% in CeO2, and within 5% of them in our other compounds that had both."], "members": [{"member": "monoclinic (P2₁/c), (-101)", "r²SCAN+rVV10": 6.64, "one-shot HSE06": 7.37, "HSE06": 7.3}, {"member": "monoclinic (P2₁/c), (011)", "r²SCAN+rVV10": 6.25, "one-shot HSE06": 6.98, "HSE06": 6.91}, {"member": "monoclinic (P2₁/c), (110)", "r²SCAN+rVV10": 6.14, "one-shot HSE06": 6.87, "HSE06": 6.8}, {"member": "polar orthorhombic (Pca2₁), (011)", "note": "A film that we count as having left this phase is 0.28 J/m² lower in r²SCAN+rVV10. Its faces have over 11 μC/cm² of uncancelled charge. Any faces with which it leaves its phase are passed over, so its faces needn't be those that it has at other thicknesses."}, {"member": "polar orthorhombic (Pca2₁), (101)", "note": "A film that we count as having left this phase is 0.25 J/m² lower in r²SCAN+rVV10. Its faces have over 11 μC/cm² of uncancelled charge. Any faces with which it leaves its phase are passed over, so its faces needn't be those that it has at other thicknesses. It may be partway to the tetragonal (P4₂/nmc) phase, whose crystal, turned and evenly strained, fits its middle better than its own does: the atoms are a root-mean-square 0.31 Å off, against 0.34."}, {"member": "polar orthorhombic (Pca2₁), (110)", "r²SCAN+rVV10": 6.24, "one-shot HSE06": 6.99, "HSE06": 6.92}, {"member": "tetragonal (P4₂/nmc), (100)", "note": "It has left its phase, as it was cut."}, {"member": "tetragonal (P4₂/nmc), (112)", "note": "A film that we count as having left this phase is 0.35 J/m² lower in r²SCAN+rVV10. Any faces with which it leaves its phase are passed over, so its faces needn't be those that it has at other thicknesses.", "r²SCAN+rVV10": 6.71, "one-shot HSE06": 7.44, "HSE06": 7.41}], "agreement": {"margin": 0.05, "all methods": {"on_each_member's_sign": {"agree": 5, "disagree": 0}, "on_each_pair's_order": {"agree": 9, "disagree": 0, "too_close_to_tell": 1}}, "one-shot HSE06 against r²SCAN+rVV10": {"on_each_member's_sign": {"agree": 5, "disagree": 0}, "on_each_pair's_order": {"agree": 9, "disagree": 0, "too_close_to_tell": 1}, "mean_difference": 0.734, "mean_absolute_difference_as_percent_of_the_mean_size": 11.5, "mean_absolute_difference_in_changes_between_members_as_percent_of_their_mean_size": 2.6}, "HSE06 against r²SCAN+rVV10": {"on_each_member's_sign": {"agree": 5, "disagree": 0}, "on_each_pair's_order": {"agree": 9, "disagree": 0, "too_close_to_tell": 1}, "mean_difference": 0.672, "mean_absolute_difference_as_percent_of_the_mean_size": 10.5, "mean_absolute_difference_in_changes_between_members_as_percent_of_their_mean_size": 6.5}}}, {"quantity": "the mean surface stress, in N/m", "methods_and_checks": ["Single points, in VASP unless another code is named, on r²SCAN+rVV10 structures that the learned potential PET-MAD searched, at 0 K with static nuclei. One-shot HSE06 is HSE06's energy and levels on r²SCAN+rVV10's orbitals, without self-consistency. It hasn't been checked against measurements. A search with twice the effort, from another seed, found a lower form, by over 0.02 J/m², in 0 of 40 bare films that keep their phase. The largest gain was 0.00 J/m², or 0% of their mean surface energy. The records give the forms so found, but a film with no such start may have missed as much."], "members": [{"member": "monoclinic (P2₁/c), (-101)", "r²SCAN+rVV10": -1.42}, {"member": "monoclinic (P2₁/c), (011)", "r²SCAN+rVV10": -0.66}, {"member": "monoclinic (P2₁/c), (110)", "r²SCAN+rVV10": 0.03}, {"member": "polar orthorhombic (Pca2₁), (011)", "note": "A film that we count as having left this phase is 0.28 J/m² lower in r²SCAN+rVV10. Its faces have over 11 μC/cm² of uncancelled charge. Any faces with which it leaves its phase are passed over, so its faces needn't be those that it has at other thicknesses."}, {"member": "polar orthorhombic (Pca2₁), (101)", "note": "A film that we count as having left this phase is 0.25 J/m² lower in r²SCAN+rVV10. Its faces have over 11 μC/cm² of uncancelled charge. Any faces with which it leaves its phase are passed over, so its faces needn't be those that it has at other thicknesses. It may be partway to the tetragonal (P4₂/nmc) phase, whose crystal, turned and evenly strained, fits its middle better than its own does: the atoms are a root-mean-square 0.31 Å off, against 0.34."}, {"member": "polar orthorhombic (Pca2₁), (110)", "r²SCAN+rVV10": -0.93}, {"member": "tetragonal (P4₂/nmc), (100)", "note": "It has left its phase, as it was cut."}, {"member": "tetragonal (P4₂/nmc), (112)", "note": "A film that we count as having left this phase is 0.35 J/m² lower in r²SCAN+rVV10. Any faces with which it leaves its phase are passed over, so its faces needn't be those that it has at other thicknesses.", "r²SCAN+rVV10": -3.23}]}, {"quantity": "the vacuum's level beside the polarisation's negative face, over that beside its positive one, in eV", "methods_and_checks": ["Single points, in VASP unless another code is named, on r²SCAN+rVV10 structures that the learned potential PET-MAD searched, at 0 K with static nuclei. One-shot HSE06 is HSE06's energy and levels on r²SCAN+rVV10's orbitals, without self-consistency. It hasn't been checked against measurements. A search with twice the effort, from another seed, found a lower form, by over 0.02 J/m², in 0 of 40 bare films that keep their phase. The largest gain was 0.00 J/m², or 0% of their mean surface energy. The records give the forms so found, but a film with no such start may have missed as much."], "members": [{"member": "polar orthorhombic (Pca2₁), (011)", "note": "A film that we count as having left this phase is 0.28 J/m² lower in r²SCAN+rVV10. Its faces have over 11 μC/cm² of uncancelled charge. Any faces with which it leaves its phase are passed over, so its faces needn't be those that it has at other thicknesses.", "r²SCAN+rVV10": 1.72, "r²SCAN": 1.72, "PBEsol": 1.56, "LDA": 1.55}, {"member": "polar orthorhombic (Pca2₁), (101)", "note": "A film that we count as having left this phase is 0.25 J/m² lower in r²SCAN+rVV10. Its faces have over 11 μC/cm² of uncancelled charge. Any faces with which it leaves its phase are passed over, so its faces needn't be those that it has at other thicknesses. It may be partway to the tetragonal (P4₂/nmc) phase, whose crystal, turned and evenly strained, fits its middle better than its own does: the atoms are a root-mean-square 0.31 Å off, against 0.34.", "r²SCAN+rVV10": 1.61, "r²SCAN": 1.62, "PBEsol": 1.48, "LDA": 1.48}], "agreement": {"margin": 0.05, "all methods": {"on_each_member's_sign": {"agree": 2, "disagree": 0}, "on_each_pair's_order": {"agree": 1, "disagree": 0}}, "r²SCAN against r²SCAN+rVV10": {"on_each_member's_sign": {"agree": 2, "disagree": 0}, "on_each_pair's_order": {"agree": 1, "disagree": 0}, "mean_difference": 0.005, "mean_absolute_difference_as_percent_of_the_mean_size": 0.3, "mean_absolute_difference_in_changes_between_members_as_percent_of_their_mean_size": 9.1}, "PBEsol against r²SCAN+rVV10": {"on_each_member's_sign": {"agree": 2, "disagree": 0}, "on_each_pair's_order": {"agree": 1, "disagree": 0}, "mean_difference": -0.145, "mean_absolute_difference_as_percent_of_the_mean_size": 8.7, "mean_absolute_difference_in_changes_between_members_as_percent_of_their_mean_size": 27.3}, "LDA against r²SCAN+rVV10": {"on_each_member's_sign": {"agree": 2, "disagree": 0}, "on_each_pair's_order": {"agree": 1, "disagree": 0}, "mean_difference": -0.15, "mean_absolute_difference_as_percent_of_the_mean_size": 9.0, "mean_absolute_difference_in_changes_between_members_as_percent_of_their_mean_size": 36.4}}}, {"quantity": "the polar shift in the film's middle, as a percentage of the crystal's", "methods_and_checks": ["Single points, in VASP unless another code is named, on r²SCAN+rVV10 structures that the learned potential PET-MAD searched, at 0 K with static nuclei. One-shot HSE06 is HSE06's energy and levels on r²SCAN+rVV10's orbitals, without self-consistency. It hasn't been checked against measurements. A search with twice the effort, from another seed, found a lower form, by over 0.02 J/m², in 0 of 40 bare films that keep their phase. The largest gain was 0.00 J/m², or 0% of their mean surface energy. The records give the forms so found, but a film with no such start may have missed as much."], "members": [{"member": "polar orthorhombic (Pca2₁), (011)", "note": "A film that we count as having left this phase is 0.28 J/m² lower in r²SCAN+rVV10. Its faces have over 11 μC/cm² of uncancelled charge. Any faces with which it leaves its phase are passed over, so its faces needn't be those that it has at other thicknesses.", "r²SCAN+rVV10": 40.0}, {"member": "polar orthorhombic (Pca2₁), (101)", "note": "A film that we count as having left this phase is 0.25 J/m² lower in r²SCAN+rVV10. Its faces have over 11 μC/cm² of uncancelled charge. Any faces with which it leaves its phase are passed over, so its faces needn't be those that it has at other thicknesses. It may be partway to the tetragonal (P4₂/nmc) phase, whose crystal, turned and evenly strained, fits its middle better than its own does: the atoms are a root-mean-square 0.31 Å off, against 0.34.", "r²SCAN+rVV10": 31.0}, {"member": "polar orthorhombic (Pca2₁), (110)", "r²SCAN+rVV10": 99.0}]}]}